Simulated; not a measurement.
{"property": "hyperfine couplings of a paramagnetic defect, as ESR and ENDOR would see them", "host": "α-Al₂O₃", "formula": "Al2O3", "defect": "an interstitial Ru", "symbol": "Ru_i", "charge": 0, "spin_S": "1", "method": "Every coupling is calculated by DFT, and not measured, in the plane-wave PAW program VASP 6.6.1 (a patched build), with the tensors as in Szász, Hornos, Marsman and Gali (Phys. Rev. B 88, 075202). Each is under its method's name: the screened hybrid HSE06; DD-PBE0, an unscreened hybrid with a share of 1/ε∞ = 0.322 of exact exchange (with ε∞ from r²SCAN in our DFT code); the meta-GGA r²SCAN; or the GGA PBEsol. With less exact exchange a trapped carrier tends to spread further. The cell has 190 sites, on r²SCAN's lattice from our DFT code, with the Γ point alone, a cutoff of 400 eV and the PAW files Al_GW, O and Ru_sv_GW. The starting structure and the spin came from an earlier search over sites, shapes and spins, in r²SCAN and HSE06 in our DFT code. HSE06 relaxed it at that spin, aiming at forces under 0.05 eV/Å. Each method was then made self-consistent at that one structure and spin, from HSE06's orbitals. The contact term includes VASP's perturbative term for the core's polarisation at O and Ru, which VASP finds with a GGA's potential in every method. It leaves out the frozen core's polarisation at Al. No zero-field splitting is given, since this method can't give one for spins on heavier atoms or on separate anions. The calculation is scalar-relativistic, with no spin–orbit coupling, and so has no g shift and no orbital term. It has no vibrations either. Nuclear spins, moments and abundances are from EasySpin's table, after Stone (IAEA INDC(NDS)-0658 and 0650).", "lab_check": "For transition-metal guests' own nuclei, the method missed its check against 28 measured couplings: HSE06's median error in a coupling's size was 39%, with 8 within 30%. DD-PBE0's was 39%, r²SCAN's 51% and PBEsol's 48%. Even the 16 d³ and d⁵ ions of V to Fe, which have little orbital moment, were all too small in size in HSE06, by 30 to 57%. The 5 d⁷ and d⁸ ions of Co, Ni and Cu, whose orbital term is left out, were all too large, by 15 to 216%. For nuclei other than transition-metal guests' own, the method passed its check against 73 measured couplings of 45 centres: HSE06's median error in a coupling's size was 7%, with 65 within 30%. DD-PBE0's was 7%, r²SCAN's 10% and PBEsol's 19%. HSE06's median error in 16 measured quadrupole couplings' sizes was 8%, and 58 of 71 centres had the point group of their source's model. Signs weren't checked, and many of the measured values were read from abstracts or from others' tables. Another 8 measured centres have no finished calculation.", "known_error": "In tests in HSE06 on a few centres, the largest coupling of the atom with the most spin changed by up to 7% in a cell twice as large (5 centres, in SiC, AlN, Si₃N₄ and HfO₂), by up to 3% with a higher cutoff and finer grids (9 centres), and by under 1% when relaxed further (10). In the first two of those tests, weaker couplings changed by up to 11% and 6%. All of those were at the Γ point. For five more centres in smaller cells of InGaZnO₄, In₂O₃ and ZnO, three of them at a mean-value point, the higher cutoff and finer grids changed none by over 4%. In narrower gaps the spin reaches further, and the errors are larger: for Se⁺ in Si, in PBEsol, 512 sites on a mesh changed the nearest Si's coupling by about 20%, and a weaker one by over a factor of two. Each PAW file was tested on a few small radicals or free ions, against all-electron X2C in PySCF in the same functional, with the coupling's operator by our own code. Each isotope below has VASP's error in a for the worst test with s-like spin, and for the worst with pure p or d spin, whose a comes from polarisation alone, where there was such a test. Those errors are percentages of the all-electron HSE06 value, and a positive one lies on the side away from zero. With p or d spin, much of r²SCAN's and PBEsol's difference from HSE06 in a is this error in the core's treatment, so b and the atoms' spins compare the functionals more fairly. The field gradients weren't tested in that way. Quadrupole couplings of B, Zn, Ga, Ge and In may be somewhat off. Searching 47 defects again, with three times the random moves, found a state that was over 0.1 eV lower at 5 of their 154 stable charges (3%), all in oxides.", "definitions": "Couplings are for H = S·A·I, with the state's whole spin S, and include the sign of the isotope's magnetic moment. The isotropic part a is the contact term. The axial part b is half of the dipolar principal value of largest size, so an axial tensor has a + 2b along its axis and a − b across it. At g = 2, 28.0 MHz splits a line by 1 mT. Vzz is the electric field gradient's principal value of largest size, and η is |Vxx − Vyy|/|Vzz|. In the methods other than HSE06, b and Vzz are from the principal values whose axes lie nearest to HSE06's. An atom's spin is the net spin, in electrons, of all the space that is nearer to it than to any other atom, so a vacancy's is shared among its neighbours. The parts by angular momentum are those within its PAW sphere, which misses much of a diffuse orbital and can take in some of a neighbour's. Places are in Å from the defect's middle. They and the axes are in the Cartesian frame of the primitive cell below. A small v is a vacancy.", "notes": ["Another state, with S = 0, was relaxed too, and in HSE06 lies 0.08 eV above this one, which is too close to tell which is the ground state.", "Spin lies in the d shell of Ru. Except in high-spin d⁵ and octahedral d³, the missing orbital term can change its couplings by up to a factor of three, or even their sign.", "A list of an atom's neighbours stops at twelve, so more can lie within its range of lengths.", "The quadrupole coupling of Al may be somewhat too small, through its PAW file.", "The quadrupole coupling of Ru may be somewhat off, through its PAW file."], "structure_in_HSE06": {"in_words": "One Ru lies between the sites, with 6 Al at 2.20 to 2.81 Å and 6 O at 2.22 Å.", "atoms_as_element_x_y_z_spin": ["Ru 0.00 0.00 0.00 1.60", "Al 0.00 0.00 -2.20 -0.01", "Al 0.00 0.00 2.20 -0.01", "O -1.01 -1.58 -1.18 0.07", "O -1.87 0.09 1.19 0.07", "O 1.87 -0.08 -1.19 0.07", "O 0.86 -1.66 1.19 0.07", "O -0.86 1.67 -1.19 0.07", "O 1.01 1.58 1.19 0.07"]}, "spin_on_all_atoms_by_element": {"HSE06": {"Al": -0.02, "O": 0.41, "Ru": 1.6}, "DD-PBE0": {"Al": -0.02, "O": 0.4, "Ru": 1.62}, "r²SCAN": {"Al": -0.01, "O": 0.43, "Ru": 1.58}, "PBEsol": {"Al": 0.01, "O": 0.48, "Ru": 1.52}}, "isotopes": {"¹⁰¹Ru": {"I": "5/2", "γ/2π_MHz/T": -2.195, "Q_barn": 0.46, "natural_abundance_percent": 17.06, "tests_on_radicals": {"with pure d spin": {"all_electron_a_in_HSE06_MHz": 149, "VASP's_error_percent": {"HSE06": 1, "r²SCAN": 4, "PBEsol": 0}}}}, "¹⁷O": {"I": "5/2", "γ/2π_MHz/T": -5.774, "Q_barn": -0.0256, "natural_abundance_percent": 0.038, "tests_on_radicals": {"with s-like spin": {"all_electron_a_in_HSE06_MHz": -275, "VASP's_error_percent": {"HSE06": 3, "r²SCAN": 15, "PBEsol": 6}}, "with pure p spin": {"all_electron_a_in_HSE06_MHz": -58.8, "VASP's_error_percent": {"HSE06": 5, "r²SCAN": 69, "PBEsol": 19}}, "VASP's_error_in_b_in_HSE06_percent": 2}}, "²⁷Al": {"I": "5/2", "γ/2π_MHz/T": 11.103, "Q_barn": 0.1466, "natural_abundance_percent": 100.0, "tests_on_radicals": {"with s-like spin": {"all_electron_a_in_HSE06_MHz": 640, "VASP's_error_percent": {"HSE06": -1, "r²SCAN": -5, "PBEsol": 0}}, "with pure p spin": {"all_electron_a_in_HSE06_MHz": -118, "VASP's_error_percent": {"HSE06": 4, "r²SCAN": 11, "PBEsol": -4}}, "VASP's_error_in_b_in_HSE06_percent": 0}}}, "about_the_shells": "No symmetry was imposed on the runs. The approximate point group has those of the crystal's operations that keep the nearby atoms within 0.07 Å (0.2 Å in a flexible network, if its bonds match), and the main spins and their couplings within 15%, in HSE06 or on a mesh if one was run. Spins and tensors are averaged over it, since the supercell and its k-point often have less symmetry than the defect. Where they split like nuclei by more than that, the group found is too low. A shell is the nuclei of one element that lie about as far from the defect's middle and whose principal values match within about 5% of the largest, by symmetry or by chance. Its values are their mean, and its place, neighbours and axis are those of one of them. Only the defect's own atoms, those with the most spin and the most strongly coupled are given, and none that lies nearly as close to the defect's image in the next cell. The values are for one frozen structure, whose spin can be gathered on fewer atoms than ESR finds. A real centre that hops or tunnels between like distortions shows their average, and one on another of the host's sites may differ.", "approximate_point_group": "S6", "shells": [{"nucleus": "¹⁰¹Ru", "count": 1, "role": "the defect's own and the one with the most spin in HSE06", "place_Å": "0.00 0.00 0.00", "neighbours": "2 Al at 2.20 Å and 6 O at 2.22 Å", "spin_on_each_atom": {"HSE06": 1.605, "DD-PBE0": 1.623, "r²SCAN": 1.584, "PBEsol": 1.516}, "spin_in_its_sphere_in_HSE06": {"s": 0.001, "p": -0.002, "d": 1.59}, "isotropic_a_MHz": {"HSE06": 118, "DD-PBE0": 131, "r²SCAN": 139, "PBEsol": 74.1}, "core's_part_of_a_in_HSE06_MHz": 21.6, "axial_b_MHz": {"HSE06": 5.62, "DD-PBE0": 5.67, "r²SCAN": 5.03, "PBEsol": 5.33}, "principal_values_in_HSE06_MHz": [129, 112, 112], "axis_of_b_in_HSE06": "0.00 0.00 1.00", "quadrupole_coupling_eQVzz/h_MHz": {"HSE06": 136, "DD-PBE0": 147, "r²SCAN": 129, "PBEsol": 98.5}, "η_in_HSE06": 0.0}, {"nucleus": "¹⁷O", "count": 6, "place_Å": "0.86 -1.66 1.19", "from_the_nearest_atom_with_the_most_spin_Å": 2.22, "neighbours": "4 Al at 1.86 to 2.13 Å and 1 Ru at 2.22 Å", "spin_on_each_atom": {"HSE06": 0.066, "DD-PBE0": 0.065, "r²SCAN": 0.069, "PBEsol": 0.075}, "spin_in_its_sphere_in_HSE06": {"s": 0.008, "p": 0.045}, "isotropic_a_MHz": {"HSE06": -35.9, "DD-PBE0": -35.7, "r²SCAN": -38.5, "PBEsol": -37.7}, "core's_part_of_a_in_HSE06_MHz": 3.63, "axial_b_MHz": {"HSE06": -5.75, "DD-PBE0": -5.69, "r²SCAN": -5.9, "PBEsol": -6.05}, "principal_values_in_HSE06_MHz": [-47.4, -30.2, -30.1], "axis_of_b_in_HSE06": "-0.43 0.75 -0.50", "quadrupole_coupling_eQVzz/h_MHz": {"HSE06": -1.44, "DD-PBE0": -1.46, "r²SCAN": -1.38, "PBEsol": -1.33}, "η_in_HSE06": 0.81}, {"nucleus": "²⁷Al", "count": 2, "place_Å": "0.00 0.00 2.20", "from_the_nearest_atom_with_the_most_spin_Å": 2.2, "neighbours": "6 O at 1.84 to 2.13 Å and 1 Ru at 2.20 Å", "spin_on_each_atom": {"HSE06": -0.01, "DD-PBE0": -0.011, "r²SCAN": -0.01, "PBEsol": -0.005}, "spin_in_its_sphere_in_HSE06": {"s": -0.006, "p": -0.006, "d": -0.001}, "isotropic_a_MHz": {"HSE06": -26.4, "DD-PBE0": -27.4, "r²SCAN": -25.0, "PBEsol": -22.3}, "axial_b_MHz": {"HSE06": 0.8, "DD-PBE0": 0.78, "r²SCAN": 0.73, "PBEsol": 0.88}, "principal_values_in_HSE06_MHz": [-27.2, -27.2, -24.8], "axis_of_b_in_HSE06": "0.00 0.00 1.00", "quadrupole_coupling_eQVzz/h_MHz": {"HSE06": -10.2, "DD-PBE0": -10.1, "r²SCAN": -10.3, "PBEsol": -10.5}, "η_in_HSE06": 0.0}, {"nucleus": "²⁷Al", "count": 6, "place_Å": "2.42 -1.38 -2.42", "from_the_nearest_atom_with_the_most_spin_Å": 3.69, "neighbours": "6 O at 1.84 to 1.98 Å", "spin_on_each_atom": {"HSE06": 0.002, "DD-PBE0": 0.002, "r²SCAN": 0.003, "PBEsol": 0.003}, "spin_in_its_sphere_in_HSE06": {"s": 0.001, "p": 0.001, "d": 0.001}, "isotropic_a_MHz": {"HSE06": 3.26, "DD-PBE0": 2.88, "r²SCAN": 3.7, "PBEsol": 5.09}, "axial_b_MHz": {"HSE06": 0.49, "DD-PBE0": 0.48, "r²SCAN": 0.49, "PBEsol": 0.52}, "principal_values_in_HSE06_MHz": [4.24, 2.95, 2.6], "axis_of_b_in_HSE06": "-0.37 0.64 0.67", "quadrupole_coupling_eQVzz/h_MHz": {"HSE06": -5.32, "DD-PBE0": -5.37, "r²SCAN": -5.11, "PBEsol": -5.1}, "η_in_HSE06": 0.48}, {"nucleus": "²⁷Al", "count": 6, "place_Å": "2.44 -1.39 0.24", "from_the_nearest_atom_with_the_most_spin_Å": 2.81, "neighbours": "6 O at 1.85 to 2.01 Å", "spin_on_each_atom": {"HSE06": -0.003, "DD-PBE0": -0.003, "r²SCAN": -0.002, "PBEsol": -0.002}, "spin_in_its_sphere_in_HSE06": {"p": -0.001, "d": -0.001}, "isotropic_a_MHz": {"HSE06": -1.74, "DD-PBE0": -1.84, "r²SCAN": -1.65, "PBEsol": -1.27}, "axial_b_MHz": {"HSE06": 0.71, "DD-PBE0": 0.71, "r²SCAN": 0.72, "PBEsol": 0.71}, "principal_values_in_HSE06_MHz": [-2.5, -2.4, -0.31], "axis_of_b_in_HSE06": "0.89 -0.46 0.06", "quadrupole_coupling_eQVzz/h_MHz": {"HSE06": -1.93, "DD-PBE0": -1.96, "r²SCAN": -1.82, "PBEsol": -1.82}, "η_in_HSE06": 0.85}, {"nucleus": "¹⁷O", "count": 6, "place_Å": "1.66 -2.88 3.28", "from_the_nearest_atom_with_the_most_spin_Å": 4.68, "neighbours": "4 Al at 1.86 to 1.98 Å", "spin_on_each_atom": {"HSE06": 0.002, "DD-PBE0": 0.002, "r²SCAN": 0.003, "PBEsol": 0.003}, "spin_in_its_sphere_in_HSE06": {"p": 0.001}, "isotropic_a_MHz": {"HSE06": -1.62, "DD-PBE0": -1.49, "r²SCAN": -1.93, "PBEsol": -2.36}, "core's_part_of_a_in_HSE06_MHz": 0.08, "axial_b_MHz": {"HSE06": -0.23, "DD-PBE0": -0.22, "r²SCAN": -0.24, "PBEsol": -0.26}, "principal_values_in_HSE06_MHz": [-2.08, -1.4, -1.39], "axis_of_b_in_HSE06": "0.31 -0.47 0.82", "quadrupole_coupling_eQVzz/h_MHz": {"HSE06": 2.33, "DD-PBE0": 2.34, "r²SCAN": 2.23, "PBEsol": 2.18}, "η_in_HSE06": 0.62}], "agreement_between_methods": {"about": "Each is against HSE06. The overlap is 1 − Σ|s − s′|/Σ(|s| + |s′|) over all atoms, and is 1 where their spins are the same. The counts and the mean are over the shells above that have a principal value of 5 MHz or more in HSE06, and the mean is of the changes' sizes, in the principal value whose axis lies nearest to that of HSE06's largest.", "DD-PBE0": {"overlap_of_the_atoms'_spins": 0.99, "shells_with_the_same_sign_of_a": "3 of 3", "same_strongest_shell": true, "mean_change_in_the_largest_principal_value_percent": 5}, "r²SCAN": {"overlap_of_the_atoms'_spins": 0.99, "shells_with_the_same_sign_of_a": "3 of 3", "same_strongest_shell": true, "mean_change_in_the_largest_principal_value_percent": 9}, "PBEsol": {"overlap_of_the_atoms'_spins": 0.96, "shells_with_the_same_sign_of_a": "3 of 3", "same_strongest_shell": true, "mean_change_in_the_largest_principal_value_percent": 18}}, "host_crystal": {"space_group": "R-3c", "primitive_cell_Å": ["-4.7596 0.0000 0.0000", "2.3798 -4.1219 0.0000", "-2.3798 1.3740 4.3321"], "supercell_matrix": [[-2, -3, -1], [0, 2, -1], [3, 0, -1]], "nearest_image_Å": 12.7}, "run_times": ["a rough start in PBEsol or PBEsol+U, an HSE06 relaxation, and the couplings in HSE06 and then in the three other methods, in VASP (191 atoms): 4,329 s on 16 vCPUs (AMD EPYC).", "a rough start in PBEsol or PBEsol+U and an HSE06 relaxation of the other state, in VASP (191 atoms): 1,187 s on 16 vCPUs (Intel Xeon)."]}